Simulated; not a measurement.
{"formula": "RbLi(NH2)2", "space_group": "Pnma", "property": "electronic permittivity and Born charges", "method": {"name": "HSE06 perturbation theory, with the ions held, on the structure from r²SCAN+rVV10", "program": "dft", "known_error": "In our tests of HSE06 on 19 crystals without moments, the electronic permittivity was typically 2% from the measured one, and at worst 35% too low, but no tested crystal was molecular or hydrogen-bonded."}, "notes": ["Those differ slightly, which adds to the error of any difference between the runs, and can by itself fail a check.", "The indices and the reflectance, at normal incidence, hold well below the gap and above the vibrations, and the polarisability is by Clausius and Mossotti's relation. A single permittivity is a mean over directions, and the single index and the reflectance follow from the mean electronic permittivity. The principal indices are listed lowest first, and the birefringence is their spread.", "Tensors have x along a and y in the plane of a and b, and a Born tensor is that of the atom at its site's listed position, with a row for each direction of the field. An element's sites are numbered in the structure's order.", "The structure's stability wasn't tested in HSE06.", "The remaining notes are on the crystal's structure and ground state.", "The gap in r²SCAN+rVV10 is typically 20 to 30% too narrow, by our tests."], "caution": "Some of these results are doubtful; see the notes after them.", "structure": {"cell": {"a": 7.62, "b": 3.788, "c": 11.358}, "sites": [["Rb", "4c", 0.1282, 0.25, 0.2412], ["Li", "4c", 0.3837, 0.25, 0.5004], ["N", "4c", 0.1158, 0.25, 0.9092], ["N", "4c", 0.1564, 0.25, 0.6087], ["H", "4c", 0.1247, 0.25, 0.8193], ["H", "4c", 0.2442, 0.25, 0.9354], ["H", "8d", 0.092, 0.0418, 0.5707]], "relaxed_in": "r²SCAN+rVV10", "starting_structure": "a calculated one from the Materials Project"}, "values": {"electronic_permittivity": 2.7, "refractive_index": 1.64, "principal_refractive_indices": [1.631, 1.641, 1.66], "birefringence": 0.029, "reflectance_below_the_gap": 0.059, "electronic_polarisability_Å3_per_formula_unit": 7.08, "electronic_permittivity_tensor": [[2.66, 0, 0], [0, 2.69, 0], [0, 0, 2.75]], "born_charges_e": [{"site": "Rb", "mean": 1.21, "tensor": [[1.21, 0, -0.01], [0, 1.25, 0], [0.02, 0, 1.18]]}, {"site": "Li", "mean": 0.91, "tensor": [[0.93, 0, 0.03], [0, 0.93, 0], [0, 0, 0.88]]}, {"site": "N1", "mean": -1.36, "tensor": [[-1.06, 0, -0.01], [0, -1.68, 0], [-0.04, 0, -1.33]]}, {"site": "N2", "mean": -1.25, "tensor": [[-1.28, 0, 0.3], [0, -1.02, 0], [0.26, 0, -1.44]]}, {"site": "H1", "mean": 0.21, "tensor": [[0.13, 0, 0.03], [0, 0.27, 0], [0.08, 0, 0.21]]}, {"site": "H2", "mean": 0.13, "tensor": [[-0.16, 0, 0.01], [0, 0.33, 0], [-0.06, 0, 0.23]]}, {"site": "H3", "mean": 0.07, "tensor": [[0.11, -0.18, -0.16], [-0.18, -0.04, -0.15], [-0.15, -0.14, 0.14]]}]}, "ground_state": {"method": "r²SCAN+rVV10", "program": "dft", "energy_above_hull_meV_per_atom": 0, "magnetic_order": "none"}, "notes_on_the_results": {"notes": ["The field's k-mesh was a little too coarse. So HSE06's response is corrected by two thirds of the change that r²SCAN shows from that mesh to a converged one, since HSE06's electronic permittivity changed by about that share in our tests. Uncorrected, the mean electronic permittivity is 2.69."]}, "run_times": {"this_property": ["HSE06 single point (32 atoms, 8 k-points): 12 s on 16 vCPUs (AMD EPYC).", "HSE06 DFPT permittivity and Born charges with their ground state (32 atoms, 8 k-points): 5.9 min on 16 vCPUs (AMD EPYC).", "r²SCAN DFPT permittivity and Born charges with their ground state (32 atoms, 8 k-points): 31 s on 16 vCPUs (AMD EPYC).", "r²SCAN DFPT permittivity and Born charges with their ground state (32 atoms, 24 k-points, further k-points of its own for the field's response): 18 s on 16 vCPUs (AMD EPYC).", "Together these used 1.8 vCPU-hours."]}}